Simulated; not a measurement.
{"formula": "EuTe", "space_group": "Fm-3m", "property": "relaxed structure and ground state", "method": {"name": "BLYP", "program": "dft", "in_general": "The crystal is relaxed with density functional theory in a plane-wave PAW code, using BLYP, a GGA functional, with spin. DFT starts from a learned potential's guess (PET-MAD or PET-OMat) where that lies near the starting structure, and from the starting structure too where the guess goes far. A few collinear magnetic orders are tried wherever a moment survives, and the relaxation keeps the starting symmetry unless such an order lowers it. All this is at 0 K, for perfectly ordered crystals, without zero-point energy, spin–orbit coupling, a Hubbard U or long-range dispersion forces.", "caveats": ["The ground state's runs didn't search the filling of the open d or f shell, so a state of lower energy, perhaps with a gap, may have been missed."]}, "notes": ["Eu's 4f electrons are in the valence. Functionals often place such levels poorly, and we haven't tested BLYP on them."], "values": {"volume_Å3_per_atom": 37.74, "density_g_per_cm3": 6.15, "formation_energy_eV_per_atom": -1.762, "band_gap_eV": 0.0, "magnetic_order": "ferromagnetic", "net_spin_moment_μB_per_formula_unit": 7.0, "largest_atomic_spin_moment_μB": 6.9}, "structure": {"cell": {"a": 6.709}, "sites": [["Eu", "4a", 0, 0, 0], ["Te", "4b", 0.5, 0.5, 0.5]], "relaxed_in": "BLYP", "starting_structure": "a measured one from the Crystallography Open Database", "before_relaxation": {"space_group": "Fm-3m", "cell": {"a": 6.572}, "sites": [["Eu", "4a", 0, 0, 0], ["Te", "4b", 0.5, 0.5, 0.5]]}}, "measured": ["Measured at an unlisted temperature: a = 6.572 Å (Klemm and Senff, Zeitschrift für anorganische und allgemeine Chemie, 1939; COD 1010578). Cells that old were often given in kX units, and so may be 0.2% too short. The relaxed volume is 6.4% larger."], "notes_on_the_results": {"notes": ["Relaxed EuTe: space group Fm-3m, 2 atoms in the primitive cell, 37.74 Å³ per atom, 6.15 g/cm³", "Neighbours: Eu has 6 Te at 3.35 Å [EuTe₆ octahedron]. Te has 6 Eu at 3.35 Å.", "Formation energy: −1.762 eV per atom, from bcc Eu (space group Im-3m, antiferromagnetic in BLYP) and trigonal Te (space group P3_121).", "Magnetism: ferromagnetic, with a net moment of 7.00 μB per formula unit (μ₀M = 1.081 T). The pairs that Te bridges at over 140° are Eu–Te–Eu at 6.71 Å (180°). The moments within atomic spheres, whose radii are about 0.4 of each atom's shortest bond and so grow with it, are Eu 6.90, Te −0.05 μB.", "This is the lowest state found from five collinear starts. On the structure relaxed from parallel spins, rougher runs with fewer k-points give the states these energies in meV per Eu, by the share of Eu–Eu pairs that are opposed: parallel, 0; half at 4.74 Å and all at 6.71 Å, +8.7; half at 4.74 Å and 2/3 at 6.71 Å, +8.8; 2/3 at 4.74 Å and none at 6.71 Å, +9.7. With each relaxed and with the full k-points, the best other state lies 8.3 meV per Eu higher. The list leaves out further states, from +10.6 up.", "Band gap (BLYP): none, as the valence and conduction bands overlap, by at least 0.15 eV. The density of states at the Fermi level, averaged over about 0.1 eV, is 0.17 per eV per atom. Its spin polarisation is 100%, in favour of the majority spin. It is a half-metal: the minority spin has a gap of 1.91 eV, with the Fermi level 1.74 eV above the gap's lower edge."]}, "run_times": {"this_calculation": ["BLYP single point, 7 runs (spin-polarised): from 2 s (2 atoms, 5×5×5 k-mesh) to 48 s (8 atoms, 256 k-points, light settings) on 4 vCPUs (Intel Xeon), summing to 2.1 min.", "BLYP relaxation, 3 runs (2 atoms, spin-polarised): from 9 s (11×11×11 k-mesh, 2 steps) to 15 s (14×14×14 k-mesh, 2 steps) on 4 vCPUs (Intel Xeon), summing to 38 s.", "BLYP relaxation (4 atoms, 1,372 k-points, spin-polarised, 5 steps): 84 s on 16 vCPUs (Intel Xeon).", "BLYP single point with band energies, 4 runs (2 atoms, 14×14×14 k-mesh, spin-polarised): from 6 s (bands at 8 k-points) to 20 s (bands at 332 k-points) on 4 vCPUs, summing to 47 s.", "Together these used 37 vCPU-minutes."]}}